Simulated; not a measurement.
{"property": "migration barrier of a dopant or an impurity", "host": "Al2O3", "host_structure": "θ-phase", "guest": "Si", "defect": "interstitial Si", "charge": 0, "unpaired_electrons": 0, "choice_of_charge": "A rough first look in r²SCAN tried the charges +4, +2 and 0. This one was taken as the lowest of those over part of the gap. It needn't be the stable one at a given Fermi level.", "definition": "The highest point of the lowest path that was found on which the guest can travel without end in at least one direction, counted from the defect's lowest form (a form is a relaxed local minimum), at a fixed charge and spin. As for diffusion in equilibrium, the path needn't pass through that form, though a guest that starts there has to get out of it first. The guest may take a host atom's site while that atom stays beside it (within 3.3 Å for the lowest form, unless the path has a lower one, and about 4.7 Å on the way, or 0.3 Å more in the larger cell). It leaves out the energy to form the defect, and any trapping at others.", "method": "Plane-wave PAW DFT in our DFT code, on the host's r²SCAN lattice, with the supercell fixed and all atoms free. Forms were relaxed from many starts and joined by climbing-image elastic bands, in r²SCAN at 420 eV, in 100 sites with one mean-value k-point. The search then went on from its low forms and hops in 240 sites with the Γ point. In all it took 100 relaxations and 64 bands in r²SCAN. r²SCAN's barrier is from single points on the deciding structures, at 520 eV with one mean-value k-point. HSE06's adds to each of those the change from r²SCAN to HSE06 in the 100-site cell, where both relaxed the forms and the bands. HSE06 had no search of its own. The barrier has no spin polarisation. Single points at 420 eV, with the searches' k-points, then tested the lowest form and the highest saddle against r²SCAN's triplet and, if that lay under 2.5 eV above, against a start with opposite spins. Warnings about magnetism can come from those. There is no zero-point, thermal, spin–orbit or added dispersion term.", "known_errors": "Against measured barriers of interstitials, r²SCAN missed 13 in covalent semiconductors, mostly silicon, by 0.11 eV on average (at worst 0.75 too low); 5 of H, Li and He in TiO₂, SnO₂ and In₂O₃ by 0.42 eV on average (at worst 1.15 too low); and 10 loosely measured ones, most in nitrides, by 0.43 eV on average (at worst 1.15 too low). HSE06 did about as well. None was of a halogen or in HfO₂, ZrO₂ or Al₂O₃, and a measured barrier can include trapping or be along a harder direction. The search can miss a lower form or path. A second one, with other random starts and twice the effort, moved 3 of 97 barriers by over 0.1 eV. VASP, on the same structures, came within 0.02 eV of 18 r²SCAN barriers of closed-shell defects in hosts with a gap, on average, and 0.11 at worst.", "migration_barrier_eV": {"r2SCAN": 0.33, "HSE06": 0.34}, "r2SCAN_barrier_is_for_travel": "along [0 1 0]", "directions": {"about": "These are r²SCAN's as relaxed, and those by extent count from form A. Directions and planes are in the conventional cell, and stand for their equivalents, which together may span more dimensions than one path does. All but the lowest had a lighter search, and so are upper bounds.", "r2SCAN_barriers_by_extent_of_travel_eV": {"along [0 1 0]": 0.33, "within the (1 0 0) plane": 3.24}}, "path": {"about": "Structures and energies here are r²SCAN's as relaxed, before the final single points, and energies count from form A. A letter stands for all of a form's copies by symmetry, and a hop may be taken either way. Up to five of the lowest forms are listed, with those on the path. Other atoms than those named may lie well off their sites.", "forms": {"A": {"r2SCAN_energy_eV": 0.0, "is": "Si between the sites. Nearest to the guest are 1 O at 1.67 Å."}, "B": {"r2SCAN_energy_eV": 0.83, "is": "Si between the sites. Nearest to the guest are 1 O at 1.67 Å and 1 O at 1.88 Å."}, "C": {"r2SCAN_energy_eV": 1.2, "is": "Si between the sites. Nearest to the guest are 3 O at 1.90 to 2.07 Å and 2 Al at 2.23 to 2.31 Å."}, "D": {"r2SCAN_energy_eV": 1.55, "is": "Si between the sites, with a displaced Al atom 2.2 Å from it. Nearest to the guest are 3 O at 1.82 to 1.95 Å and 1 Al at 2.25 Å."}, "E": {"r2SCAN_energy_eV": 1.82, "is": "Si between the sites. Nearest to the guest are 3 O at 1.83 to 1.96 Å and 1 Al at 2.21 Å."}}, "hops": [{"hop": 1, "between": ["A", "A"], "largest_moves": "Si by 1.5 Å", "r2SCAN_energies_along_it_eV": [0.0, 0.14, 0.33, 0.14, 0.0], "is_the_highest": true}], "a_sequence_of_hops_that_repeats": [1], "at_the_highest_saddle": "Nearest to the guest are 2 O at 1.80 Å."}, "r2SCAN_as_relaxed_by_sites_in_the_supercell_eV": {"100": 0.25, "240": 0.33, "100, for the larger cell's form and saddle": 0.25}, "structures": {"about": "The cells are the host's r²SCAN ones. The atoms are those within 4.5 Å of the guest, in Å from it, as r²SCAN relaxed them. The saddle needn't lie beside the lowest form.", "space_group": "C2/m (12)", "conventional_cell_ang": [[11.807, 0.0, 0.0], [0.0, 2.909, 0.0], [-1.365, 0.0, 5.451]], "supercell_ang": [[2.729, 8.728, -10.903], [2.729, -8.728, -10.903], [-13.171, 0.0, 5.451]], "lowest_form": ["Si 0.00 0.00 0.00", "O -1.42 0.00 0.88", "O 1.42 1.44 -0.77", "O 1.42 -1.45 -0.77", "Al -1.50 0.00 -1.70", "Al 1.71 1.33 1.07", "Al 1.70 -1.34 1.07", "Al 1.76 0.00 -2.03", "O -0.12 -0.01 -2.81", "Al -1.51 1.51 1.86", "Al -1.51 -1.52 1.86", "O 0.40 1.49 2.39", "O 0.40 -1.50 2.39", "O -1.11 2.85 0.54", "O -1.11 -2.86 0.54", "O 2.81 -0.01 1.39", "O -2.46 1.46 -1.58", "O -2.45 -1.46 -1.57", "Al -1.47 2.86 -1.19", "Al -1.47 -2.87 -1.19", "O -1.59 0.00 3.22", "Al 0.25 0.00 3.73", "O -0.18 2.88 -2.47", "O -0.18 -2.89 -2.47", "Al 1.66 2.93 -1.87", "O 3.53 0.00 -1.53", "Al 1.66 -2.93 -1.87", "O -3.31 1.49 1.40", "O -3.31 -1.50 1.40", "O 1.85 1.46 -3.27", "O 1.85 -1.47 -3.27", "O 2.64 2.84 1.31", "O 2.64 -2.85 1.31", "Al 0.02 1.43 -3.98", "Al 0.02 -1.44 -3.98", "Al -4.15 0.00 1.03"], "highest_saddle": ["Si 0.00 0.00 0.00", "O 1.44 -0.74 -0.79", "O -1.44 0.74 0.79", "Al -1.64 0.63 -1.42", "Al 1.64 -0.64 1.42", "O 1.20 2.09 -0.66", "O -1.20 -2.10 0.66", "Al 1.65 0.74 -1.96", "Al -1.65 -0.75 1.96", "O -0.29 0.78 -2.64", "O 0.29 -0.79 2.64", "Al 1.55 2.06 1.10", "Al -1.56 -2.06 -1.10", "O 2.68 0.76 1.50", "O -2.68 -0.76 -1.50", "O 0.28 2.16 2.40", "O -0.28 -2.17 -2.40", "Al -1.58 2.23 1.83", "Al 1.58 -2.23 -1.83", "O -2.54 2.14 -1.44", "O 2.53 -2.15 1.44", "O 1.72 -0.71 -3.23", "O -1.72 0.71 3.23", "O 3.42 0.75 -1.46", "O -3.42 -0.75 1.46", "O -1.22 3.61 0.61", "O 1.22 -3.61 -0.61", "Al 0.12 0.70 3.85", "Al -0.12 -0.70 -3.85", "Al -1.60 3.60 -1.11", "Al 1.60 -3.60 1.11", "O 1.72 2.21 -3.16", "O -1.72 -2.21 3.17", "Al 1.51 3.63 -1.76", "Al -1.51 -3.63 1.76", "O 3.40 -2.21 -1.45", "O -3.41 2.21 1.45", "O -0.31 3.62 -2.38", "O 0.31 -3.63 2.38", "Al -0.15 2.18 -3.84", "Al 0.15 -2.18 3.84", "Al 4.30 -0.74 -1.11", "Al -4.30 0.73 1.11"]}, "warnings_in_any_run_including_those_set_aside": {"cutoff_below_recommended": "The cutoff of 420 eV is below the recommended 500 eV.", "neb_end_point": "The first end point is at least 0.773 eV higher than another geometry on the same side of the energy maximum, so the barrier from this end point is underestimated.", "lost_moment": "An atom or the cell lost its initial magnetic moment."}, "run_times": ["a first look at one charge, with several r²SCAN relaxations side by side, in our DFT code (101 atoms): 274 s on 16 vCPUs (AMD EPYC).", "a stretch of the search, which is many r²SCAN relaxations and elastic bands, in our DFT code, 2 runs (101 to 241 atoms): 2,363 to 5,859 s each on 16 vCPUs (AMD EPYC).", "r²SCAN single point, in our DFT code, 2 runs (101 atoms): 16 to 17 s each on 16 vCPUs (AMD EPYC).", "r²SCAN single point, at the higher cutoff and on the finer mesh, in our DFT code, 2 runs (241 atoms): 35 to 37 s each on 16 vCPUs (AMD EPYC).", "relaxations in r²SCAN and then in HSE06, in our DFT code (101 atoms): 57 s on 16 vCPUs (AMD EPYC).", "elastic bands in r²SCAN and then in HSE06, with their ends' relaxations, in our DFT code (101 atoms): 294 s on 16 vCPUs (AMD EPYC).", "HSE06 single point, in our DFT code (101 atoms): 40 s on 16 vCPUs (AMD EPYC).", "r²SCAN single points that test a closed shell against spin-polarised states, in our DFT code (241 atoms): 148 s on 16 vCPUs (AMD EPYC).", "r²SCAN and HSE06 single points that test a closed shell against spin-polarised states, in our DFT code, 2 runs (101 atoms): 238 to 239 s each on 16 vCPUs (AMD EPYC)."]}